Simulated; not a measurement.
{"formula": "InAlSn", "space_group": "F-43m", "property": "optical response and colour of a metal", "method": {"name": "r²SCAN", "program": "dft", "known_error": "In our tests on 21 metals, its reflectance near 633 nm missed the measured one by 4 percentage points in the median, but by 19 to 28 in copper, TiN and AuAl₂, and in an earlier test by 38 in VN."}, "notes": ["The spectrum is that of independent particles, without local fields or spin–orbit coupling. The free electrons' damping isn't calculated, but taken as 0.1 eV. The transitions between bands are smeared by 0.1 eV, and their lifetimes, which would smooth peaks and dips, are left out.", "A reflectance is a flat surface's at normal incidence, and the colour is that of its mirror reflection in daylight. They and ε are means over polarisations. The film is free-standing and has that mean ε, and the sunlight is AM1.5G. The sphere is far smaller than the wavelength, and a value for a range is a mean over photon energy. The dip is the lowest clear local minimum from 390 to 750 nm, and its place is only rough.", "The lowest plasmon is taken as the first energy at which ε₁ rises through zero with an ε₂ under 2, or under 5 if that zero is sharp. The strongest peak of energy loss can lie far higher. Over 8 eV ε₁ often grazes zero, so the plasmon can be many eV wide, and another zero could have counted. Its energy hasn't been tested against measurement.", "The remaining notes are on the crystal's structure and ground state.", "r²SCAN puts grey tin, the reference for Sn, about 0.1 eV per atom too far below white tin, the metal (against the real difference in Mehl et al., arXiv:2010.07168). So a metal's formation energy can be about 0.1 eV too high for each Sn atom, as our fit to measured intermetallics also finds, with a wide scatter. That changes its energy above the hull only where elemental Sn is a competing phase."], "structure": {"cell": {"a": 6.775}, "sites": [["In", "4a", 0, 0, 0], ["Al", "4c", 0.25, 0.25, 0.25], ["Sn", "4b", 0.5, 0.5, 0.5]], "relaxed_in": "r²SCAN", "starting_structure": "a calculated one from the Alexandria database"}, "values": {"unscreened_plasma_energy_of_free_electrons_eV": 4.15, "lowest_plasmon_eV": 12.59, "interband_onset_eV": null, "reflectance_percent": {"450 nm": 62, "550 nm": 87, "633 nm": 89, "650 nm": 88}, "permittivity_at_633_nm": {"ε1": -33, "ε2": 13}, "dip_in_reflectance": {"wavelength_nm": 440, "reflectance_percent": 62}, "interband_ε2": {"0.5 eV": 384, "0.75 eV": 123, "1 eV": 58, "1.25 eV": 34, "1.5 eV": 28, "2 eV": 11, "3 eV": 14, "5 eV": 2.9}, "plasmonic_quality_−ε1/ε2_at_633_nm": 2.6, "colour_CIELAB": {"L*": 94, "a*": -3, "b*": 17, "C*": 17}, "sunlight_absorbed_by_an_opaque_piece_percent": 16, "daylight_through_a_10_nm_film_percent": 27, "absorption_of_a_small_sphere_in_water_um2_per_um3": {"400 to 700 nm": 12, "700 to 1350 nm": 1.5}, "mean_interband_ε2_from_800_to_2500_nm": 94}, "ground_state": {"method": "r²SCAN", "program": "dft", "energy_above_hull_meV_per_atom": 125, "magnetic_order": "none"}, "notes_on_the_results": {"notes": ["The mean ε₁ first rises through zero at 0.12 eV, but with an ε₂ of 682 that is too damped to count as a plasmon. The lowest zero that is sharp, or has little loss, is the plasmon at 12.59 eV.", "Up to 8 eV, the mean ε₂ of the transitions between bands has a local peak of 14 at 3.1 eV. It is already over 1 at 0.3 eV, the lowest energy that is looked at, so no onset is given. A clear window, in which it stays under 1 just above the plasmon, is looked for only where the plasmon lies under 5 eV.", "Between 0.5 and 5 eV, a small sphere of it in water absorbs with its most prominent peak at 2.61 eV, where its cross-section for each volume is 23 μm² per μm³ and ε is −8.6 + 9.6i. By 5 eV that cross-section has risen further, to 80. The sphere's plasmon needs ε₁ near −3.5 and a small ε₂."]}, "run_times": {"this_property": ["r²SCAN single point with independent-particle optics (3 atoms, 9×9×9 k-mesh, 38 bands, k·p interpolation between the k-points): 28 s on 4 vCPUs (Intel Xeon)."]}}